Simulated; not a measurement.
{"formula": "NH4NaNi3(P2O7)2·2H2O", "space_group": "C2/c", "property": "electric field gradients and quadrupole couplings", "method": {"name": "r²SCAN+U (U = 2.4 eV on Ni)", "program": "our DFT code", "known_error": "In our tests on 74 crystals, none a known magnet or with a U, 83 quadrupole couplings lay typically 10% from the measured ones, but small ones can be far off, and in four salts with nearly degenerate d orbitals Fe's Mössbauer splittings were mostly 1.6 to 3 times too large."}, "notes": ["The gradients are for atoms at rest. Vzz is the tensor's principal value of largest size. A coupling is the size of eQVzz/h, for the isotope's tabulated quadrupole moment Q (Stone, IAEA, INDC(NDS)-0833, 2021). A site's number counts its element's sites in the structure's order.", "The gradients are those of the magnetic state, whose order, uneven filling of the orbitals or slight distortion can give a site a gradient or an asymmetry that the structure's symmetry forbids. Where it makes a site's atoms differ, the largest is given. An NQR line leaves out the hyperfine field of that order, which would split it.", "Our tests had no ²H, and no ¹⁴N in a molecule. Where water or a CH₃, NH₃ or NH₄ group turns, a measured coupling is an average, and can be far smaller.", "The remaining notes are on the crystal's structure and ground state.", "In our tests on oxides of divalent Mn or Ni, the gap in r²SCAN with a U was mostly too narrow, by up to 1.8 eV.", "r²SCAN+U can choose the wrong magnetic order, or give one to a crystal that really has none."], "caution": "Some of these results are doubtful; see the notes after them.", "values": {"sites": {"Na": {"Vzz_1e21_V_per_m2": -1.16, "asymmetry": 0.49, "Vzz_axis": "at 35° to its shortest bond (to O)", "isotope": "23Na", "quadrupole_coupling_size_MHz": 2.92, "highest_NQR_line_MHz": 1.52}, "Ni1": {"Vzz_1e21_V_per_m2": 2.66, "asymmetry": 0.12, "isotope": "61Ni", "quadrupole_coupling_size_MHz": 10.4, "highest_NQR_line_MHz": 5.23}, "Ni2": {"Vzz_1e21_V_per_m2": 3.52, "asymmetry": 0.11, "isotope": "61Ni", "quadrupole_coupling_size_MHz": 13.8, "highest_NQR_line_MHz": 6.91}, "P1": {"Vzz_1e21_V_per_m2": 6.2, "asymmetry": 0.29}, "P2": {"Vzz_1e21_V_per_m2": 6.35, "asymmetry": 0.22}, "O1": {"Vzz_1e21_V_per_m2": 8.19, "asymmetry": 0.12, "isotope": "17O", "quadrupole_coupling_size_MHz": 5.07, "highest_NQR_line_MHz": 1.52}, "O2": {"Vzz_1e21_V_per_m2": 8.65, "asymmetry": 0.45, "isotope": "17O", "quadrupole_coupling_size_MHz": 5.35, "highest_NQR_line_MHz": 1.55}, "O3": {"Vzz_1e21_V_per_m2": -13.2, "asymmetry": 0.69, "isotope": "17O", "quadrupole_coupling_size_MHz": 8.17, "highest_NQR_line_MHz": 2.28}, "O4": {"Vzz_1e21_V_per_m2": 12.2, "asymmetry": 0.62, "isotope": "17O", "quadrupole_coupling_size_MHz": 7.55, "highest_NQR_line_MHz": 2.13}, "O5": {"Vzz_1e21_V_per_m2": 9.3, "asymmetry": 0.75, "isotope": "17O", "quadrupole_coupling_size_MHz": 5.76, "highest_NQR_line_MHz": 1.59}, "O6": {"Vzz_1e21_V_per_m2": 8.6, "asymmetry": 0.49, "isotope": "17O", "quadrupole_coupling_size_MHz": 5.32, "highest_NQR_line_MHz": 1.53}, "O7": {"Vzz_1e21_V_per_m2": 8.49, "asymmetry": 0.99, "isotope": "17O", "quadrupole_coupling_size_MHz": 5.25, "highest_NQR_line_MHz": 1.39}, "O8": {"Vzz_1e21_V_per_m2": 9.3, "asymmetry": 0.76, "isotope": "17O", "quadrupole_coupling_size_MHz": 5.75, "highest_NQR_line_MHz": 1.58}, "N": {"Vzz_1e21_V_per_m2": -0.82, "asymmetry": 0.9, "isotope": "14N", "quadrupole_coupling_size_MHz": 0.403, "highest_NQR_line_MHz": 0.393}, "H1": {"Vzz_1e21_V_per_m2": 2.49, "asymmetry": 0.01, "isotope": "2H", "quadrupole_coupling_size_MHz": 0.172, "highest_NQR_line_MHz": 0.13}, "H2": {"Vzz_1e21_V_per_m2": 3.15, "asymmetry": 0.02, "isotope": "2H", "quadrupole_coupling_size_MHz": 0.218, "highest_NQR_line_MHz": 0.165}, "H3": {"Vzz_1e21_V_per_m2": 3.43, "asymmetry": 0.13, "isotope": "2H", "quadrupole_coupling_size_MHz": 0.237, "highest_NQR_line_MHz": 0.186}, "H4": {"Vzz_1e21_V_per_m2": 3.12, "asymmetry": 0.13, "isotope": "2H", "quadrupole_coupling_size_MHz": 0.216, "highest_NQR_line_MHz": 0.169}}}, "structure": {"cell": {"a": 19.021, "b": 7.99, "c": 9.135, "beta": 108.12}, "sites": [["Na", "4e", 0, 0.5397, 0.25], ["Ni", "4c", 0.25, 0.25, 0], ["Ni", "8f", 0.1849, 0.3882, 0.4338], ["P", "8f", 0.1007, 0.3155, 0.0888], ["P", "8f", 0.1995, 0.047, 0.2429], ["O", "8f", 0.0253, 0.304, 0.9685], ["O", "8f", 0.1004, 0.4107, 0.232], ["O", "8f", 0.1147, 0.2553, 0.5185], ["O", "8f", 0.1194, 0.1215, 0.1421], ["O", "8f", 0.1608, 0.3761, 0.0223], ["O", "8f", 0.1827, 0.1221, 0.7979], ["O", "8f", 0.2301, 0.1734, 0.3714], ["O", "8f", 0.2447, 0.0438, 0.1314], ["N", "4e", 0, 0.957, 0.25], ["H", "8f", 0.015, 0.1204, 0.8462], ["H", "8f", 0.044, 0.0293, 0.2473], ["H", "8f", 0.0645, 0.2888, 0.5137], ["H", "8f", 0.1401, 0.225, 0.6268]], "relaxed_in": "r²SCAN+U (U = 2.4 eV on Ni)", "starting_structure": "a measured one from the Crystallography Open Database"}, "ground_state": {"method": "r²SCAN+U", "program": "our DFT code", "energy_above_hull_meV_per_atom": 0, "magnetic_order": "antiferromagnetic", "kind_of_order_is_decided_in_this_method": false}, "notes_on_the_results": {"notes": ["The gradient at Ni1 and Ni2 is less sure than the known error says. In our repeats of gradients over 0.3 × 10²¹ V/m² that passed our other checks, our DFT code's and VASP's sizes differed by over a quarter at 17 of 48 sites of Ni and 12 of 44 of Ir, against 4% of all others.", "Where the asymmetry is near 1, Vzz's sign and axis say little.", "The remaining notes are on the crystal's structure and ground state.", "The magnetic order is undecided, since the lowest states are too close to rank with confidence.", "The gap depends on the order: in r²SCAN+U and on the same k-points, another state, with a net moment of 6.0 μB per formula unit, has a gap that is 0.06 eV narrower."]}, "run_times": {"this_property": ["Our DFT code, r²SCAN+U single point with electric field gradients (66 atoms, 60 k-points, spin-polarised): 2.2 min on 16 vCPUs (AMD EPYC)."]}}